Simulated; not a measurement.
{"formula": "CoNi", "space_group": "I4_1/amd", "property": "magnetic ground state among collinear orders", "method": {"name": "r²SCAN", "program": "dft", "known_error": "On metals of V to Ni other than oxides and halides in our tests, it told rightly whether a magnet has a net moment or is an antiferromagnet in 82 of 96, made strong magnets' net moments 14% too large on average, and gave moments to 13 of 22 that have no magnetic order. Its competing phases and elements may have used any of our builds. Put on one zero, their energies agreed within 0.13 meV per atom in nine of ten, but about one magnetic run in fifty ended in another state."}, "notes": ["The moments are spins alone, and a site's is that within a sphere whose radius is about 0.4 of its atom's shortest bond.", "Moments that are too large can reverse the polarisation's sign, as they do in iron.", "r²SCAN puts the magnetic metals Cr, Fe and Co too low in energy beside many of their compounds, so one that has been made can seem unstable, most of all where that element is among its competing phases.", "In our tests r²SCAN made most magnetic metals' net moments too large, a few by over half. A weak moment can be several times too large, and even a large one may not be real."], "caution": "Some of these results are doubtful; see the notes after them.", "values": {"magnetic_order": "ferromagnetic", "kind_of_order_is_decided_in_this_method": true, "net_moment_μB_per_formula_unit": 2.55, "magnetisation_T": 1.4, "site_moments_μB": {"Co": 1.99, "Ni": 0.75}, "spin_polarisation_at_fermi_level_percent": -65, "list_of_orders": [{"order": "parallel spins", "energy_meV_per_magnetic_atom": 0}, {"order": "spins opposed in 1/4 of the Co–Co pairs at 2.45 Å and 1/4 of the Ni–Ni pairs at 2.45 Å (0.3 μB on Ni)", "energy_meV_per_magnetic_atom": 147}, {"order": "spins opposed in 1/4 of the Co–Co pairs at 2.45 Å and 3/4 of the Ni–Ni pairs at 2.45 Å (0.2 μB on Ni)", "energy_meV_per_magnetic_atom": 149}, {"order": "spins opposed in all of the Co–Co pairs at 2.45 Å and all of the Ni–Ni pairs at 2.45 Å (0.4 μB on Ni)", "energy_meV_per_magnetic_atom": 248}]}, "measured": ["Measured on NiCo (Fm-3m): ordered moment 1.8 μB (for Co, neutron diffraction).", "Measured on NiCo (Fm-3m): ordered moment 0.6 μB (for Ni, neutron diffraction).", "Measured on CoNi (alloy, Fm-3m): ordered moment 0.65 μB (for Ni, neutron diffuse scattering).", "Measured on CoNi (alloy, Fm-3m): saturation moment per atom 1.235 μB (magnetic induction).", "Measured on Co0.5Ni0.5 (alloy, fcc, Fm-3m): saturation moment per atom 1.173 μB (298 K).", "Measured on NiCo (Fm-3m): saturation moment per atom 1.2 μB (extrapolated to 0 K and infinite field, magnetic induction).", "Measured on Co0.5Ni0.5 (alloy, Fm-3m): saturation moment per atom 1.14 μB."], "structure": {"origin_choice": 2, "cell": {"a": 3.559, "c": 6.71}, "sites": [["Co", "4a", 0, 0.75, 0.125], ["Ni", "4b", 0, 0.25, 0.375]], "relaxed_in": "r²SCAN", "starting_structure": "a calculated one from the Alexandria database"}, "ground_state": {"method": "r²SCAN", "program": "dft", "energy_above_hull_meV_per_atom": 17}, "notes_on_the_results": {"notes": ["By their coarse meshes of k-points, the list's energies can be several meV off.", "The polarisation is averaged over about 0.1 eV, and is negative since it favours the minority spin.", "The crystal lies 17 meV per atom above another structure of this formula, one from our own calculations in space group Pmma.", "This is the lowest state found from 13 collinear starts. The list's distances and energies, per Co or Ni atom, are from rougher runs with fewer k-points, on the structure relaxed from parallel spins. With the two compared states relaxed and with the full k-points, the best other state (spins opposed in 1/4 of the Co–Co pairs at 2.45 Å and 3/4 of Ni–Ni at 2.45 Å) lies 143 meV per Co or Ni atom higher. The list leaves out further states, from +182 up."]}}